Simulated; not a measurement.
{"formula": "Ag2Au8Ge", "space_group": "P4/mmm", "property": "Bader charges", "method": {"name": "r²SCAN, with Bader's analysis of the density", "program": "our DFT code", "known_error": "In our tests on over 100 crystals, our DFT code's and VASP's mean charges of an element differed by 0.01 e in the median, and by about 0.3 e at most, in perchlorates, where our DFT code's match a calculation with all the electrons."}, "notes": ["Sites are numbered by element in the order of the structure's list, and are given only where an element's atoms differ by 0.05 e or more.", "A Bader charge is not an oxidation state: in a salt it's usually smaller, and in an alloy it also counts how the atoms share the space.", "Our own script averages the atoms' charges, and gives any maximum of the density on a bond between two like atoms of a non-metal or metalloid to those atoms.", "Electrons between the atoms, as in an electride, count as an atom's unless the density has a maximum there.", "The values leave out spin–orbit coupling."], "structure": {"cell": {"a": 4.149, "c": 11.49}, "sites": [["Ag", "2g", 0, 0, 0.3228], ["Au", "2e", 0, 0.5, 0.5], ["Au", "2h", 0.5, 0.5, 0.3241], ["Au", "4i", 0, 0.5, 0.1429], ["Ge", "1a", 0, 0, 0]], "relaxed_in": "r²SCAN", "starting_structure": "a calculated one from the Alexandria database"}, "values": {"mean_charges_e": {"Ag": 0.29, "Au": -0.15, "Ge": 0.6}, "charges_of_unlike_sites_e": {"Au1": -0.1, "Au2": -0.1, "Au3": -0.2}, "mean_basin_volumes_Å3": {"Ag": 15.3, "Au": 19.2, "Ge": 13.7}}, "ground_state": {"method": "r²SCAN", "program": "our DFT code", "energy_above_hull_meV_per_atom": 47, "magnetic_order": "none"}, "run_times": {"this_property": ["Our DFT code, r²SCAN single point with Bader charges (11 atoms, 432 k-points): 60 s on 4 vCPUs (Intel Xeon)."]}}